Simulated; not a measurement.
{"formula": "YBi2SbO8", "space_group": "Cmmm", "property": "orbital make-up of the electronic states", "method": {"name": "r²SCAN, with Löwdin's projections of the states", "program": "our DFT code", "known_error": "In our tests on 61 crystals, our DFT code and VASP agreed within 0.05 eV on a centre and 1 point on a share nine times in ten, but another choice of orbitals often changes a share by 10 to 60% of itself, and typically moves a centre by 0.1 eV, or by 0.3 for an early metal's d and 0.7 for a metal's p."}, "notes": ["Our DFT code projects the states on free atoms' orbitals, made orthogonal by Löwdin's method, and our own script averages over energy, so counts and shares are approximate.", "A shell's centre is the mean energy of the middle 80% of its filled states, over all its element's atoms, and its marks are the means around their 10% and 90% points. Its count includes its share of the bonds, so a formally empty shell has one too.", "What a shell has below the lowest energy that is counted, as in the 2s bands of N, O and F, is left out, so its count can be short.", "Energies are from the Fermi level, and states are counted down to −12 eV, or −17 for Bi 6s and Sb 5s. A shell may have gaps between its marks, so its centre is a mean and needn't be a level. Weight in a distant band can pull a mark far out, and the centre too.", "Densities of states are of both spins, and are converged to about 5%, except beside narrow peaks and in dips. Those at the Fermi level are averaged over about 0.1 eV, so beside a steep edge they take in its tail.", "The rest of the states lies in shells that aren't named, such as most elements' outer s, or in no orbital, as between the atoms. Most metals' empty p shells aren't projected on, so their neighbours' counts and shares take in part of that weight.", "The d shell of Y is wide enough to take in part of the neighbours' states, so its weight in the filled states and at the Fermi level can be too high.", "These states are calculated without spin–orbit coupling, which would split Bi 6p and Sb 5p."], "caution": "The crystal's structure or ground state is in some doubt; see the notes after the results.", "structure": {"cell": {"a": 7.032, "b": 7.067, "c": 6.885}, "sites": [["Y", "2a", 0, 0, 0], ["Bi", "4l", 0, 0.5, 0.2548], ["Sb", "2d", 0, 0, 0.5], ["O", "4i", 0, 0.3158, 0], ["O", "4j", 0, 0.2859, 0.5], ["O", "8o", 0.1836, 0, 0.2779]], "relaxed_in": "r²SCAN", "starting_structure": "a calculated one from the Alexandria database"}, "values": {"filled_shells": {"Y 4d": {"electrons_per_atom": 1.1, "centre_eV": -3.82, "lower_mark_eV": -6.2, "upper_mark_eV": -2.4}, "Bi 6s": {"electrons_per_atom": 1.5, "centre_eV": -9.05, "lower_mark_eV": -11.1, "upper_mark_eV": -0.8}, "Bi 6p": {"electrons_per_atom": 1.2, "centre_eV": -5.11, "lower_mark_eV": -6.7, "upper_mark_eV": -3.6}, "Sb 5s": {"electrons_per_atom": 0.7, "centre_eV": -8.97, "lower_mark_eV": -10.9, "upper_mark_eV": -6.3}, "Sb 5p": {"electrons_per_atom": 1.1, "centre_eV": -5.65, "lower_mark_eV": -7.1, "upper_mark_eV": -3.9}, "O 2p": {"electrons_per_atom": 5.0, "centre_eV": -3.47, "lower_mark_eV": -6.6, "upper_mark_eV": -2.0}}, "states_at_the_fermi_level_per_eV_per_atom": 0.16, "mean_states_per_eV_per_atom_in_ranges_from_the_fermi_level": {"−1.5 to 0 eV": 0.11, "−0.3 to 0 eV": 0.15, "0 to 0.3 eV": 0.19, "0 to 1.5 eV": 0.11}, "shares_at_the_fermi_level_percent": {"O 2p": 64, "Bi 6s": 26, "Sb 5p": 2, "Y 4d": 2, "Bi 6p": 1, "Sb 5s": 1, "the rest": 5}, "states_at_the_fermi_level_per_eV_per_atom_of_its_element": {"Y 4d": 0.033, "Bi 6s": 0.25, "Bi 6p": 0.009, "Sb 5s": 0.01, "Sb 5p": 0.033, "O 2p": 0.15}}, "ground_state": {"method": "r²SCAN", "program": "our DFT code", "energy_above_hull_meV_per_atom": 103, "magnetic_order": "none"}, "notes_on_the_results": {"notes": ["Within 1.5 eV of the Fermi level the density of states, per eV and atom and averaged over about 0.1 eV, is highest (0.24) at +0.40 eV. It stays above half of that from −0.83 to +0.78 eV. Within 1.5 eV of the Fermi level it is lowest (0.000) at the upper end of that range.", "The remaining notes are on the crystal's structure and ground state.", "By the formula's charges, its Bi has a partly filled s shell, so in the real crystal those ions may split into two valences and open a gap. In our tests BaBiO₃, SrBiO₃ and BiO₂ were metals with one Bi site, but had gaps in lower forms with two."]}, "run_times": {"this_property": ["Our DFT code, r²SCAN single point with density of states (12 atoms, 245 k-points, 1,690-point k-mesh for the density of states): 17 s on 16 vCPUs (AMD EPYC)."]}}